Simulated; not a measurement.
{"material": "perovskite BaZrO₃ with 1 Al for Zr and 1 F for O in 8 formula units, in the lowest arrangement found, stress-free", "wanted": "its permittivity, soft modes and gap, as a capacitor's dielectric", "series": ["perovskite BaMO₃ with 1 Al for M and 1 F for O in 8 formula units, in the lowest arrangement found, stress-free: M changes", "perovskite BaZrO₃ with 1 Al for Zr in 8 formula units, made neutral, in the lowest arrangement found, stress-free: what makes it neutral changes", "perovskite BaZrO₃ with 1 M for Zr and 1 F for O in 8 formula units, in the lowest arrangement found, stress-free: M changes", "perovskite AZrO₃ with 1 Al for Zr and 1 F for O in 8 formula units, in the lowest arrangement found, stress-free: A changes"], "method": "Plane-wave PAW DFT in VASP 6.6.1 (a patched build, r10), at 0 K and without spin, in a neutral periodic cell, Ba₈Zr₇AlO₂₃F. It has a cutoff of 600 eV, mostly the GW potentials, a correction for Pulay stress, and 8 k-points, moved a quarter of a step off Γ. The learned potential PET-MAD relaxed all 3 distinct arrangements of the added and missing atoms. It then searched for distortions from 40 shaken starts, and PBEsol relaxed its lowest minimum. Each functional relaxed the atoms and the lattice itself, and went on downhill wherever a vibration at Γ was unstable, alone or with a strain, whose stiffness was taken from the learned potential. So only distortions with this cell's period were tried. Force constants are by central differences: along all 117 directions in PBEsol, and along the soft and polar ones (23 in r²SCAN+rVV10 and 20 in the LDA) in the others, with PBEsol's between the rest. Optical permittivities and Born charges are by perturbation theory, which VASP doesn't have for meta-GGAs. So each permittivity that is labelled r²SCAN+rVV10 has that functional's structure and forces, but PBEsol's optical part and Born charges on that structure. For fields of 1 MV/cm, the atoms are relaxed at fixed strain under the field's forces on their zero-field Born charges, with the symmetry that the field leaves. Gaps are on a finer mesh through Γ. A hybrid's is for the r²SCAN+rVV10 structure, as PBEsol's gap there plus the hybrid's change from it on a coarse mesh. The dielectric-dependent hybrid is PBE0 with its share of exact exchange set to 1 over PBEsol's mean optical permittivity there.", "definitions": "Permittivities are relative and at fixed strain, for one domain with classical ions at 0 K, and have no part from moving walls, hopping defects or carriers. a, b and c are the conventional axes of the ideal perovskite structure, as this cell deforms them. Where it shears them, values along a, b and c are along the three perpendicular directions that lie nearest to them. A mean is a third of the trace. A numerical range is for every force constant being 0.1 eV/Å² stiffer or softer, and a permittivity is given as over a value where a direction that carries a dipole is too flat to resolve. The permittivity between two fields is the change in electric displacement over the change in field, each applied to the relaxed cell. An axis's soft mode is the lowest transverse vibration that gives at least a tenth of the ions' permittivity along it, or else the one that gives most. Where several give about a tenth, a slight change in the forces can change which that is. A negative frequency is an imaginary one. A polar distortion is one that allows a polarisation which the ions on their ideal sites wouldn't, and may be only a dopant's off-centring. Shifts are from the nearest ideal sites, less the anions' mean shift. Their polarisation has no part from the electrons, and includes that of the atoms that move around a dopant or vacancy, which isn't ferroelectricity. Space groups hold within 0.012 Å, and coordinations are Hoppe's effective ones. A cell's framework is the bonds of the cations on Zr's sites, up to 1.3 times each one's mean length. The cell counts as its phase while it keeps most of the ideal framework's bonds, gains few others, and keeps roughly its shape, so it may be tilted, distorted, or rebuilt around a dopant.", "known_errors": ["Against measurements, where the first method is judged by marks that were set beforehand. In these checks alone, a cell with any polar distortion counts as having a 1/ε of 0, since none of the measured crystals is ferroelectric.", "1/ε of zirconates, hafnates, scandates and like perovskites at room temperature, in r²SCAN+rVV10, PBEsol and the LDA: 22 values are off by a mean 10%, 13% and 11%, or with signs −2.5%, −8% and −2.3% (mark 20%). That passes.", "1/ε between undoped oxides or their axes, in r²SCAN+rVV10, PBEsol and the LDA: 20 changes are off by 23%, 24% and 26% of their mean size (mark 50%); the sign is right in 20, 20 and 20 of 20 (mark 80%). That passes. Scored again afterwards, with each polar cell's own permittivity: 20 changes are off by 24%, 26% and 26% of their mean size; the sign is right in 20, 19 and 20 of 20.", "1/ε with doping or alloying, in rutile, perovskites and MgO, where Al in rutile has only a sign, in r²SCAN+rVV10, PBEsol and the LDA: 7 changes are off by 132%, 122% and 136% of their mean size (mark 50%); the sign is right in 8, 5 and 7 of 10 (mark 80%). That misses. Scored again afterwards, with each polar cell's own permittivity: 7 changes are off by 62%, 72% and 63% of their mean size; the sign is right in 8, 6 and 7 of 10.", "The permittivity in a field has no check against measurements for such oxides.", "Undoped oxides' soft modes at room temperature, in r²SCAN+rVV10, PBEsol and the LDA: 11 values are off by a mean 17%, 27% and 15%, or with signs −14%, −27% and −9% (mark 15%). That misses.", "Undoped oxides' lattice constants at room temperature, in r²SCAN+rVV10, PBEsol and the LDA: 12 values are off by a mean 0.2%, 0.3% and 1.2%, or with signs −0.2%, −0.3% and −1.2% (mark 0.5%). That passes.", "Undoped oxides' optical permittivity, which for the first method is PBEsol's on its structure, in r²SCAN+rVV10, PBEsol and the LDA: 7 values are off by a mean 15%, 16% and 15%, or with signs 15%, 16% and 15% (mark 10%). That misses.", "Undoped oxides' gaps, mostly optical ones, in HSE06, the dielectric-dependent hybrid, r²SCAN+rVV10, PBEsol and the LDA: 18 values are off by a mean 8%, 6%, 29%, 42% and 40%, or with signs −2.6%, 3.0%, −29%, −42% and −40% (mark 10%); 11 changes are off by 38%, 20%, 38%, 48% and 43% of their mean size (mark 50%); the sign is right in 10, 11, 10, 9 and 10 of 11 (mark 80%). That passes.", "A ferroelectric cell's permittivity is that of one frozen domain. So a dopant or strain that makes it more polar can lower it here, and yet raise it at room temperature, by bringing the Curie point nearer. No such permittivity has a check against measurements.", "A finer k-mesh moved a soft mode's force constant by up to 0.1 eV/Å² in rutile, anatase and SrTiO₃, which is about 3% of a permittivity of 100, and 30% of one of 1,000. Equivalent axes can differ by as much. Four cases were repeated whole on finer meshes, which moved their gaps by under 1%.", "In the first 63 repeats in Quantum ESPRESSO, with other potentials, PBEsol's 1/ε differed by a median 3%. Soft crystals differed more: KTaO₃'s permittivity was about 330 here and 2,500 there, and BaO's 109 and 75.", "A doped cell is one arrangement, and not an average over them. So the arrangement, and the cell's shape, can decide the sign of a change, and of a trend with the share.", "The learned potential slightly favours polar forms. Of the first 135 cells that were searched again from another seed, two ended lower, by 1 and 4 meV per formula unit. "], "doubts": ["Some of these results are doubtful; see the notes after them."], "static_permittivity_along_a_b_c": {"r²SCAN+rVV10": [39.2, 44.3, 39.2], "PBEsol": [44.6, 50.4, 44.6], "LDA": [40.1, 44.3, 40.1]}, "mean_static_permittivity": {"r²SCAN+rVV10": 40.9, "PBEsol": 46.5, "LDA": 41.5}, "optical_permittivity_along_a_b_c": {"PBEsol on the r²SCAN+rVV10 structure": [4.78, 4.75, 4.78], "PBEsol": [4.78, 4.77, 4.78], "LDA": [4.77, 4.77, 4.77]}, "along b (the most polarisable axis in PBEsol)": {"static_permittivity's_numerical_range": {"r²SCAN+rVV10": [42.3, 47.9], "PBEsol": [48.2, 52.9], "LDA": [42.7, 46.1]}, "permittivity_between_fields_of_±1_MV_per_cm": {"r²SCAN+rVV10": 44.2, "PBEsol": 50.8, "LDA": 44.1}, "polarisation_gained_in_each_field_uC_per_cm2": {"r²SCAN+rVV10": [3.87, 3.79], "PBEsol": [4.51, 4.31], "LDA": [3.84, 3.79]}, "energy_stored_in_each_field_J_per_cm3": {"r²SCAN+rVV10": [1.93, 1.87], "PBEsol": [2.28, 2.14], "LDA": [1.92, 1.88]}}, "soft_mode_along_a_b_c_per_cm": {"r²SCAN+rVV10": [119, 118, 119], "PBEsol": [112, 91, 112], "LDA": [117, 105, 117]}, "its_share_of_the_ions'_permittivity": {"r²SCAN+rVV10": [0.18, 0.46, 0.18], "PBEsol": [0.2, 0.2, 0.2], "LDA": [0.16, 0.25, 0.16]}, "the_cell's_lowest_and_highest_optical_vibration_per_cm": {"PBEsol": [2, 806]}, "gap_eV": {"r²SCAN+rVV10": 3.56, "PBEsol": 3.07, "LDA": 3.09, "HSE06": 4.58, "dielectric-dependent hybrid": 4.97}, "dielectric-dependent_hybrid's_share_of_exact_exchange": 0.21, "space_group": {"r²SCAN+rVV10": "P4, whose arrangement is itself polar", "PBEsol": "P4, whose arrangement is itself polar", "LDA": "P4, whose arrangement is itself polar"}, "a_b_c_A": {"r²SCAN+rVV10": [4.152, 4.184, 4.152], "PBEsol": [4.134, 4.179, 4.134], "LDA": [4.099, 4.149, 4.099]}, "angles_deg": {"r²SCAN+rVV10": [90.0, 90.0, 90.0], "PBEsol": [90.0, 90.0, 90.0], "LDA": [90.0, 90.0, 90.0]}, "volume_per_formula_unit_A3": {"r²SCAN+rVV10": 72.13, "PBEsol": 71.41, "LDA": 69.72}, "mean_polar_shift_of_Zr_along_a_b_c_A": {"r²SCAN+rVV10": [0.0, 0.037, 0.0], "PBEsol": [0.0, 0.037, 0.0], "LDA": [0.0, 0.036, 0.0]}, "polarisation_of_the_ions'_shifts_by_formal_charges_uC_per_cm2": {"r²SCAN+rVV10": 2.6, "PBEsol": 2.7, "LDA": 2.6}, "mean_angle_at_the_anions_that_join_octahedra_deg": {"r²SCAN+rVV10": 176.8, "PBEsol": 174.3, "LDA": 173.4}, "what_explains_them_in_r²SCAN+rVV10": {"by_element": {"Ba": {"mean_bond_A": 2.938, "shortest_bond_A": 2.863, "coordination": 11.9, "largest_shift_A": 0.08, "mean_PBEsol_born_charge_along_a_b_c_e": [2.72, 2.81, 2.72]}, "Zr": {"mean_bond_A": 2.089, "shortest_bond_A": 1.996, "coordination": 5.9, "largest_shift_A": 0.18, "mean_PBEsol_born_charge_along_a_b_c_e": [5.98, 5.81, 5.98]}, "Al": {"mean_bond_A": 1.978, "shortest_bond_A": 1.889, "coordination": 5.8, "largest_shift_A": 0.12, "mean_PBEsol_born_charge_along_a_b_c_e": [3.83, 3.23, 3.83]}, "O": {"largest_shift_A": 0.1, "mean_PBEsol_born_charge_along_a_b_c_e": [-2.87, -2.79, -2.87]}, "F": {"largest_shift_A": 0.08, "mean_PBEsol_born_charge_along_a_b_c_e": [-1.41, -2.13, -1.41]}}, "framework's_bonds": {"ideal": 48, "lost": 0, "new": 0}, "valence_edge": {"over_the_mean_potential_at_the_oxygen_cores_eV": 121.98, "elements'_shares": {"O": 0.99}}, "conduction_edge": {"over_the_mean_potential_at_the_oxygen_cores_eV": 125.53, "elements'_shares": {"Zr": 0.89, "Ba": 0.06, "O": 0.05}}}, "changes": {"from": "perovskite BaZrO₃, stress-free", "1000 over the mean static permittivity": {"r²SCAN+rVV10": 3.9, "PBEsol": 3.5, "LDA": 3.6, "methods_agree_on_the_sign": "yes"}, "the permittivity between fields of ±1 MV/cm along the most polarisable axis": {"r²SCAN+rVV10": -4.2, "PBEsol": -5.4, "LDA": -5.7, "methods_agree_on_the_sign": "yes"}, "the gap, in eV": {"r²SCAN+rVV10": -0.18, "PBEsol": -0.18, "LDA": -0.19, "HSE06": -0.17, "dielectric-dependent hybrid": -0.1, "methods_agree_on_the_sign": "yes"}}, "r²SCAN+rVV10_structure": {"cell_A": [[8.304, 0.0, 0.0], [0.0, 8.369, 0.0], [0.0, 0.0, 8.304]], "fractional_positions": {"Ba": "0.0031 0.9952 0.9963; 0.0037 0.9952 0.5031; 0.0003 0.5081 0.9996; 0.0004 0.5081 0.5003; 0.4963 0.9952 0.9969; 0.4969 0.9952 0.5037; 0.4996 0.5081 0.9997; 0.4997 0.5081 0.5004", "Zr": "0.2500 0.2498 0.2500; 0.2500 0.2705 0.7500; 0.2500 0.7509 0.2500; 0.7500 0.2507 0.2500; 0.7500 0.2498 0.7500; 0.7500 0.7518 0.2500; 0.7500 0.7509 0.7500", "Al": "0.2500 0.7347 0.7500", "O": "0.2412 0.2427 0.9969; 0.0008 0.2512 0.2596; 0.2500 0.9990 0.2500; 0.2588 0.2427 0.5031; 0.0031 0.2427 0.7412; 0.2518 0.7513 0.9885; 0.0004 0.7495 0.2478; 0.2500 0.5002 0.2500; 0.2482 0.7513 0.5115; 0.0115 0.7513 0.7518; 0.2500 0.5090 0.7500; 0.7596 0.2512 0.9992; 0.4992 0.2512 0.2404; 0.7500 0.0000 0.2500; 0.7404 0.2512 0.5008; 0.4969 0.2427 0.7588; 0.7500 0.9990 0.7500; 0.7478 0.7495 0.9996; 0.4996 0.7495 0.2522; 0.7500 0.5017 0.2500; 0.7522 0.7495 0.5004; 0.4885 0.7513 0.7482; 0.7500 0.5002 0.7500", "F": "0.2500 0.9896 0.7500"}}, "notes_on_the_results": {"doubts": ["In r²SCAN+rVV10, PBEsol and the LDA a vibration is so flat that the space group, and the directions of any tilts or polarisation, aren't settled."]}, "run_times": ["a search with the learned potential PET-MAD (40 atoms): 262 s on 16 vCPUs (AMD EPYC).", "PBEsol relaxation in VASP, 2 runs (40 atoms): 438 to 584 s each on 32 vCPUs (AMD EPYC).", "PBEsol forces on displaced atoms in VASP, 4 runs (40 atoms): 2,029 to 2,863 s each on 32 vCPUs (AMD EPYC, Intel Xeon).", "r²SCAN+rVV10 relaxation in VASP, 3 runs (40 atoms): 699 to 2,298 s each on 32 vCPUs (AMD EPYC, Intel Xeon).", "PBEsol permittivity and Born charges by perturbation theory in VASP, 2 runs (40 atoms): 1,936 to 2,745 s each on 32 vCPUs (AMD EPYC, Intel Xeon).", "r²SCAN+rVV10 forces on displaced atoms in VASP, 4 runs (40 atoms): 1,009 to 1,419 s each on 32 vCPUs (AMD EPYC, Intel Xeon).", "r²SCAN+rVV10 relaxation under constant forces in VASP, 5 runs (40 atoms): 843 to 2,219 s each on 32 vCPUs (AMD EPYC, Intel Xeon).", "r²SCAN+rVV10 levels on a fine mesh in VASP (40 atoms): 836 s on 32 vCPUs (AMD EPYC).", "PBEsol relaxation under constant forces in VASP, 2 runs (40 atoms): 395 to 637 s each on 32 vCPUs (AMD EPYC).", "PBEsol levels on a fine mesh in VASP, 2 runs (40 atoms): 622 to 658 s each on 32 vCPUs (AMD EPYC).", "LDA relaxation in VASP (40 atoms): 580 s on 32 vCPUs (AMD EPYC).", "LDA forces on displaced atoms in VASP (40 atoms): 1,331 s on 32 vCPUs (AMD EPYC).", "LDA permittivity and Born charges by perturbation theory in VASP (40 atoms): 2,146 s on 32 vCPUs (AMD EPYC).", "LDA relaxation under constant forces in VASP, 2 runs (40 atoms): 196 to 462 s each on 32 vCPUs (AMD EPYC, Intel Xeon).", "LDA levels on a fine mesh in VASP (40 atoms): 665 s on 32 vCPUs (AMD EPYC).", "HSE06 single point in VASP (40 atoms): 753 s on 32 vCPUs (Intel Xeon).", "dielectric-dependent hybrid single point in VASP (40 atoms): 819 s on 32 vCPUs (Intel Xeon)."]}